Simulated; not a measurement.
{"formula": "Ag2BiV3S6", "space_group": "P-62m", "property": "electric field gradients and quadrupole couplings", "method": {"name": "r²SCAN", "program": "dft", "known_error": "In our tests on 74 crystals, none a known magnet or with a U, 83 quadrupole couplings lay typically 10% from the measured ones, but small ones can be far off, and in four salts with nearly degenerate d orbitals Fe's Mössbauer splittings were mostly 1.6 to 3 times too large."}, "notes": ["The gradients are for atoms at rest. Vzz is the tensor's principal value of largest size. A coupling is the size of eQVzz/h, for the isotope's tabulated quadrupole moment Q (Stone, IAEA, INDC(NDS)-0833, 2021, and for Bi arXiv:2503.19488). A site's number counts its element's sites in the structure's order. The gradients are calculated with harder PAW data than usual, which can change the gradients at elements other than Bi by about a tenth.", "Spin–orbit coupling is left out, which can move the gradients at and beside Bi. In our tests it moved some heavy elements' by next to nothing, and Bi's in Bi₂Se₃ by over half.", "The remaining notes are on the crystal's structure and ground state.", "Without a U, r²SCAN can turn an insulating sulfide or selenide with moments into a metal, as r²SCAN did GaV₄S₈ in our tests, though most such metals had no gap in HSE06 either.", "r²SCAN can give a metal moments that are too large, or that the real one lacks, and can choose the wrong order."], "caution": "Some of these results are doubtful; see the notes after them.", "values": {"sites": {"Ag": {"Vzz_1e21_V_per_m2": -6.6, "asymmetry": 0.19}, "Bi": {"Vzz_1e21_V_per_m2": 110, "asymmetry": 0.06, "Vzz_axis": "along c (towards a neighbouring S)", "isotope": "209Bi", "quadrupole_coupling_size_MHz": 1119, "highest_NQR_line_MHz": 186}, "V": {"Vzz_1e21_V_per_m2": -4.68, "asymmetry": 0.35, "isotope": "51V", "quadrupole_coupling_size_MHz": 5.89, "highest_NQR_line_MHz": 1.25}, "S1": {"Vzz_1e21_V_per_m2": 1.34, "asymmetry": 0.13, "isotope": "33S", "quadrupole_coupling_size_MHz": 2.25, "highest_NQR_line_MHz": 1.13}, "S2": {"Vzz_1e21_V_per_m2": -0.37, "asymmetry": 0.59, "isotope": "33S", "quadrupole_coupling_size_MHz": 0.621, "highest_NQR_line_MHz": 0.328}}}, "structure": {"cell": {"a": 5.518, "c": 8.306}, "sites": [["Ag", "2c", "1/3", "2/3", 0], ["Bi", "1a", 0, 0, 0], ["V", "3g", 0.3409, 0, 0.5], ["S", "2e", 0, 0, 0.331], ["S", "4h", "1/3", "2/3", 0.322]], "relaxed_in": "r²SCAN", "starting_structure": "a calculated one, made by putting other elements into a structure from the Materials Project or the Crystallography Open Database and relaxing it with the learned potential PET-OMat"}, "ground_state": {"method": "r²SCAN", "program": "dft", "energy_above_hull_meV_per_atom": 72, "magnetic_order": "antiferromagnetic"}, "notes_on_the_results": {"notes": ["By Löwdin's projections, Bi's p orbital along the axis of Vzz holds 0.66 electrons, and the two across it 1.32 each on average. These counts move charge from anions to cations, so they compare only between sites with like neighbours, and to about 0.03 electron. In our tests such counts followed large changes of a gradient, but not always those of about 10%.", "At Ag, V, S1 and S2, a coarser mesh of k-points may change the gradient by up to a quarter, or by 0.04 × 10²¹ V/m² where it is small.", "The gradients are those of the magnetic state, whose order, uneven filling of the orbitals or slight distortion can give a site a gradient or an asymmetry that the structure's symmetry forbids. Where it makes a site's atoms differ, the largest is given. Vzz runs from −4.68 to −3.96 at V and from −0.37 to −0.23 at S2. An NQR line leaves out the hyperfine field of that order, which would split it.", "The remaining notes are on the crystal's structure and ground state.", "In its magnetic order, a distortion shifts atoms by up to 0.07 Å, which is averaged out in the structure that is given."]}, "run_times": {"this_property": ["r²SCAN single point with electric field gradients, 2 runs (24 atoms, spin-polarised, 800 eV cutoff): 6.8 min (210 k-points) and 30 min (432 k-points) on 16 vCPUs (AMD EPYC).", "r²SCAN single point (24 atoms, 300 k-points, spin-polarised): 10 min on 16 vCPUs (AMD EPYC).", "Together these used 13 vCPU-hours."]}}